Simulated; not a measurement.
{"series": "SiH3CH3* → SiH2CH3* + H* on tetragonal MoSi₂(112)", "what_changes": "the layer that covers the face", "about": "These values are gathered from the members' own records, and the series may have further members that aren't given here. A pair of members is compared in the methods that have both. The methods disagree on it if two put it in opposite orders, each by more than any stated margin, and it's otherwise too close to tell if one is within that margin. Signs are counted likewise. A percentage is null where the mean size is within the margin. Agreement between methods doesn't show that they're right.", "quantities": [{"quantity": "the top above the free molecule, in eV", "methods_and_checks": ["Plane-wave PAW DFT. rev-vdW-DF2 made the structures and vibrations, from starts that learned potentials proposed, and r²SCAN+rVV10, optB88-vdW and RPBE are single points on those structures. optB88-vdW is close kin to rev-vdW-DF2, so their agreement shows little. RPBE has no dispersion, so it binds large fragments too weakly, to the slab and to each other. A star marks what is adsorbed. Energies are electronic, with no zero-point energy unless they say so. PET-MAD ran with D3 dispersion. A covered cell keeps its whole layer, and no barrier to getting through that is counted. Against 15 barriers of small molecules on Ru, Rh, Ir and NiAl, derived from measurements (three are those of functionals that match molecular beams, one of them RPBE), the mean absolute error was 0.41 eV (46% of the mean size) in rev-vdW-DF2, 0.50 (55%) in r²SCAN+rVV10, 0.35 (39%) in optB88-vdW and 0.16 (18%) in RPBE. On average rev-vdW-DF2 put the 7 from the gas 0.56 eV (77%) too low, the 5 splittings on the surface 0.29 eV (31%) too low and the 3 recombinations 0.28 eV (22%) too high. In rev-vdW-DF2, 29 differences between them of over 0.2 eV (0.87 on average) were 58% off, and 86% had the right sign. So rev-vdW-DF2 missed our pass mark (0.2 eV and 25%, with differences under 50% off and 85% right in sign). RPBE met it. Trends between faces are barely tested. No measured case had a halogen, a precursor or a large ligand, or was on Mo or a silicide. That check is of clean faces. Among spectators only two values were checked, water's binding among O on Ru and CO's barrier to burning among O on Rh (with 0.44 of a layer, against the measured 0.5), and the mean absolute error was 0.18 eV (20% of the mean size) in rev-vdW-DF2, 0.33 (37%) in r²SCAN+rVV10, 0.18 (21%) in optB88-vdW and 0.27 (30%) in RPBE. These are too few for a pass."], "members": [{"member": "none", "rev-vdW-DF2": 0.05, "r²SCAN+rVV10": 0.05, "optB88-vdW": 0.07, "RPBE": 0.65}, {"member": "C6H6*, 3 in the cell, or 1.8 a nm² (C6H6 is benzene, C6H6)", "note": "Its own record lists doubts.", "rev-vdW-DF2": 0.14, "r²SCAN+rVV10": 0.17, "optB88-vdW": 0.11, "RPBE": 0.88}, {"member": "(CH3)3CN*, 4 in the cell, or 2.4 a nm²", "rev-vdW-DF2": 0.89, "r²SCAN+rVV10": 0.89, "optB88-vdW": 0.88, "RPBE": 2.0}, {"member": "(Cp)*, 6 in the cell, or 3.6 a nm² (Cp is cyclopentadienyl, C5H5)", "note": "Its own record lists doubts. ", "rev-vdW-DF2": 0.78, "r²SCAN+rVV10": 0.73, "optB88-vdW": 0.74, "RPBE": 1.85}, {"member": "N(CH3)2*, 5 in the cell, or 4.0 a nm²", "note": "Its own record lists doubts.", "rev-vdW-DF2": 0.74, "r²SCAN+rVV10": 0.65, "optB88-vdW": 0.72, "RPBE": 2.04}, {"member": "PF3*, 5 in the cell, or 4.0 a nm²", "note": "On the lowest proposed path DFT couldn't converge this step's saddle, so the barrier is only an estimate, which may be too high or too low. Its own record lists doubts. ", "r²SCAN+rVV10": 0.31, "optB88-vdW": 0.45, "RPBE": 1.3}, {"member": "I*, 7 in the cell, or 5.6 a nm²", "note": "Its own record lists doubts. ", "r²SCAN+rVV10": 0.69, "optB88-vdW": 0.78, "RPBE": 2.1}, {"member": "Br*, 8 in the cell, or 6.5 a nm²", "note": "Its own record lists doubts. ", "rev-vdW-DF2": 0.89, "r²SCAN+rVV10": 0.82, "optB88-vdW": 0.91, "RPBE": 2.22}, {"member": "CH3*, 8 in the cell, or 6.5 a nm²", "note": "On the lowest proposed path DFT found no saddle, and its start relaxed straight to the products. Its own record lists doubts. ", "r²SCAN+rVV10": 0.47, "optB88-vdW": 0.42, "RPBE": 1.71}, {"member": "Cl*, 10 in the cell, or 8.1 a nm²", "note": "Its own record lists doubts. ", "r²SCAN+rVV10": 1.26, "optB88-vdW": 1.4, "RPBE": 2.69}, {"member": "O*, 15 in the cell, or 12.1 a nm²", "note": "Its own record lists doubts. ", "rev-vdW-DF2": 0.78, "r²SCAN+rVV10": 0.9, "optB88-vdW": 0.67, "RPBE": 1.44}, {"member": "F*, 18 in the cell, or 14.5 a nm²", "note": "Its own record lists doubts. ", "rev-vdW-DF2": 0.57, "r²SCAN+rVV10": 0.5, "optB88-vdW": 0.48, "RPBE": 1.62}, {"member": "F*, 21 in the cell, or 16.9 a nm²", "note": "On the lowest proposed path DFT couldn't converge this step's saddle, so the barrier is only an estimate, which may be too high or too low. Its own record lists doubts. ", "rev-vdW-DF2": 1.27, "r²SCAN+rVV10": 1.23, "optB88-vdW": 1.07, "RPBE": 2.15}, {"member": "Si*, 21 in the cell, or 16.9 a nm²", "note": "Its own record lists doubts. ", "rev-vdW-DF2": -0.03, "r²SCAN+rVV10": 0.02, "optB88-vdW": -0.09, "RPBE": 0.67}, {"member": "Mo*, 24 in the cell, or 19.4 a nm²", "note": "On the lowest proposed path DFT found no saddle, and its start relaxed straight to the products. Its own record lists doubts.", "rev-vdW-DF2": -2.3, "r²SCAN+rVV10": -2.56, "optB88-vdW": -2.22, "RPBE": -1.51}]}]}